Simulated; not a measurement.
{"formula": "In2Ge2O7", "space_group": "Fd-3m", "property": "point defect", "of": {"defect": "In on Ge's site"}, "method": {"name": "HSE06 supercell at one k-point, with the atoms held where r²SCAN left them after a search in PBEsol, and corrected for its size", "program": "VASP 6.6.1, with our DFT code for the band gap and the permittivities, and pydefect 0.10.1 for the correction", "known_error": "This sort of defect wasn't checked systematically, but donors' levels deeper than 0.1 eV were 0.3 eV from measured ones on average, and anion vacancies' 0.5 eV; it binds localised holes less deeply than our study in r²SCAN, by up to 2 eV in the widest gaps."}, "notes": ["This In has no valence electron left to give once the defect's charge is −1, so at +1 the further holes are on the host's atoms. Only the nearest neighbours are listed, so longer bonds may be left out.", "The remaining notes are on the crystal's structure and ground state.", "The gap of an oxide of Zn, Cd, In or tetravalent Sn in r²SCAN is often half the real one."], "caution": "Some of these results are doubtful; see the notes after them.", "structure": {"origin_choice": 2, "cell": {"a": 9.738}, "sites": [["In", "16c", 0, 0, 0], ["Ge", "16d", 0.5, 0.5, 0.5], ["O", "8a", 0.125, 0.125, 0.125], ["O", "48f", 0.4214, 0.125, 0.125]], "relaxed_in": "r²SCAN", "starting_structure": "a calculated one from the Materials Project"}, "values": {"host_band_gap_eV": 3.09, "stable_charges": [1, -1], "transition_levels": [{"charges": "+1/-1", "above_valence_band_eV": 1.27, "below_conduction_band_eV": 1.81}]}, "ground_state": {"method": "r²SCAN", "program": "our DFT code", "energy_above_hull_meV_per_atom": 0, "magnetic_order": "none"}, "notes_on_the_results": {"notes": ["Charges from +3 to −1 were calculated, in a supercell of 88 atoms whose images lie 9.7 Å apart. There, at one mean-value k-point, away from Γ, VASP relaxed 15 defect structures with PBEsol, and then, with r²SCAN, the best at each charge that the defect held. A relaxation stops, often at its first step in the second functional, once it is predicted to gain under 4 meV more in the first or 8 meV in the second, and that gain is counted. One that runs out of steps may have up to 50 meV left. The size correction (after Kumagai and Oba) uses a static permittivity of 19.8.", "VASP then ran HSE06 on three of the defect's structures and on the perfect cell, with the atoms held. Those are the states that were stable in r²SCAN or might become so, and the hybrid hasn't tested any other charge. The valence-band top is the perfect cell's highest level, moved by r²SCAN's step from its k-point to the true top, and the gap of 3.1 eV is HSE06's by our DFT code.", "As the Fermi level rises through the gap, the defect's charge goes from +1 to −1. (+1/−1) lies 1.27 eV above the valence-band top and 1.81 eV below the conduction-band bottom. It takes more than one electron at once (negative U), and there the charge 0 lies 0.42 eV higher.", "Counting from the valence-band top, the study from r²SCAN's energies, in the same gap, has (+1/0) at 1.09 eV; (0/−1) at 1.16 eV. That study's energy at a charge of 0 isn't plain r²SCAN's, whose self-interaction tends to spread a carrier. The trapped hole's energy is taken from its orbital, as calculated in the same structure without that carrier.", "At a charge of −1, it has 6 O at 2.07 Å, where Ge had 6 O at 1.88 Å. At a charge of +1, it has 7 O at 2.07 to 2.35 Å, where Ge had 6 O at 1.88 Å, and lies 0.4 Å off the site, and 2 O atoms have moved 1.1 to 1.4 Å off their sites, and two O have formed a bond of 1.48 Å.", "At a charge of +1, HSE06 leaves a force of 0.9 eV/Å, net of any in the perfect cell, on an atom, so that state might gain up to some tenths of an eV by relaxing. With self-interaction taken out, the study in r²SCAN traps a hole 1.16 eV from the valence-band top, at a charge of 0. Methods can differ by half an eV or more on such a carrier, even on one structure.", "HSE06 often makes so wide a gap too narrow, by a few tenths of an eV or, in the widest, by over 2 eV, so levels may lie further from one edge or both than is given, and one just inside the true gap may be missed."]}, "run_times": {"this_property": ["Our DFT code, r²SCAN single point (22 atoms, 4×4×4 k-mesh): 5 s on 4 vCPUs (AMD EPYC 9R45).", "Our DFT code, HSE06 single point with band energies (22 atoms, 4×4×4 k-mesh, bands at 1 k-point): 37 s on 16 vCPUs (AMD EPYC).", "Our DFT code, r²SCAN single point with band energies (22 atoms, 5×5×5 k-mesh, bands at 4 k-points): 7 s on 4 vCPUs (AMD EPYC 9R45).", "Our DFT code, r²SCAN DFPT Γ-point phonons, permittivity and Born charges with their ground state (22 atoms, 4×4×4 k-mesh, further k-points of its own for the field's response): 2.2 min on 4 vCPUs (Intel Xeon).", "pydefect, finite-size charge corrections, 25 runs: 2 to 3 s each on 4 vCPUs (AMD EPYC), summing to 55 s.", "Its runs, timed or not, include those on the perfect crystal, and the semilocal search for the defect's structures."]}}